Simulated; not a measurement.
{"formula": "C17H9ClN2O2", "space_group": "P-1", "property": "relaxed structure and formation energy", "method": {"name": "r²SCAN+rVV10", "program": "dft", "known_error": "On molecular and organic crystals with hydrogen in our tests, none with a Hubbard U, it put 14 formation energies 0.1 eV per atom below their measured enthalpies, and made volumes 5% too small, on average. Its competing phases and elements may have used any of our builds. Put on one zero, their energies agreed within 0.13 meV per atom in nine of ten, but about one magnetic run in fifty ended in another state."}, "notes": ["DFT took every step of the relaxation. No distortion of lower symmetry was looked for, except any that an order of spins or orbitals brings, so the crystal may be unstable against one.", "The hull is built from a list of measured and predicted phases of these elements, in the same method. Most of those were relaxed by a learned potential and then loosely by DFT, which in a few left the potential's cell as it was.", "The formation energy leaves out zero-point energy, which matters with so much hydrogen.", "The cohesive energy is relative to free atoms, and not to free molecules.", "An organic compound can lie far above the hull and still keep, since its bonds change only over high barriers.", "The groups are judged by their atoms' distances, and leave out bonds to metals.", "A label such as C1 counts that element's sites, in the structure's order.", "The formation energy is relative to graphite, H₂ molecules, O₂ molecules, N₂ molecules and Cl₂ molecules.", "Our list of phases has no other structure of this formula, so none was compared.", "In a crystal of molecules, the gap in r²SCAN+rVV10 was typically 35 to 45% narrower than by G₀W₀ in our tests."], "structure": {"cell": {"a": 7.807, "b": 8.083, "c": 12.512, "alpha": 71.87, "beta": 77.69, "gamma": 59.72}, "sites": [["C", "2i", 0.009, 0.3896, 0.3025], ["C", "2i", 0.0434, 0.7506, 0.6303], ["C", "2i", 0.0742, 0.4228, 0.6736], ["C", "2i", 0.1173, 0.1076, 0.7236], ["C", "2i", 0.119, 0.3047, 0.1155], ["C", "2i", 0.1739, 0.714, 0.5337], ["C", "2i", 0.2024, 0.3899, 0.5739], ["C", "2i", 0.2434, 0.0608, 0.6266], ["C", "2i", 0.2488, 0.5389, 0.5041], ["C", "2i", 0.2843, 0.2029, 0.5513], ["C", "2i", 0.2999, 0.2734, 0.0388], ["C", "2i", 0.3359, 0.3367, 0.1995], ["C", "2i", 0.3383, 0.7706, 0.0692], ["C", "2i", 0.3428, 0.2376, 0.933], ["C", "2i", 0.3862, 0.7343, 0.962], ["C", "2i", 0.4309, 0.2886, 0.0902], ["C", "2i", 0.4735, 0.7828, 0.1194], ["H", "2i", 0.019, 0.1093, 0.3479], ["H", "2i", 0.0845, -0.0045, 0.7842], ["H", "2i", 0.2121, 0.8274, 0.4817], ["H", "2i", 0.1999, 0.7821, 0.1153], ["H", "2i", 0.2397, 0.2273, 0.8927], ["H", "2i", 0.307, 0.9133, 0.615], ["H", "2i", 0.2853, 0.7187, 0.9234], ["H", "2i", 0.3442, 0.5116, 0.4279], ["H", "2i", 0.3777, 0.1765, 0.4743], ["O", "2i", 0.0253, 0.7053, 0.8963], ["O", "2i", 0.4004, 0.3592, 0.2706], ["N", "2i", 0.0335, 0.2814, 0.7469], ["N", "2i", 0.1467, 0.3487, 0.2083], ["Cl", "2i", 0.4106, 0.8259, 0.2533]], "relaxed_in": "r²SCAN+rVV10", "before_relaxation": {"source": "a measured one from the Crystallography Open Database", "space_group": "P-1", "cell": {"a": 7.894, "b": 8.068, "c": 12.629, "alpha": 74.63, "beta": 78.65, "gamma": 63.57}, "sites": [["C", "2i", 0.0178, 0.3828, 0.3047], ["C", "2i", 0.029, 0.7556, 0.6278], ["C", "2i", 0.0698, 0.4297, 0.676], ["C", "2i", 0.1128, 0.1211, 0.7291], ["C", "2i", 0.1253, 0.3066, 0.1163], ["C", "2i", 0.1618, 0.7165, 0.5349], ["C", "2i", 0.2, 0.3942, 0.5811], ["C", "2i", 0.2428, 0.0711, 0.6373], ["C", "2i", 0.2431, 0.5407, 0.5111], ["C", "2i", 0.2854, 0.2064, 0.5634], ["C", "2i", 0.3043, 0.2765, 0.0427], ["C", "2i", 0.3391, 0.331, 0.2074], ["C", "2i", 0.3404, 0.7666, 0.0575], ["C", "2i", 0.3484, 0.2422, 0.9372], ["C", "2i", 0.3884, 0.7324, 0.9508], ["C", "2i", 0.4322, 0.2893, 0.0976], ["C", "2i", 0.4706, 0.779, 0.1107], ["H", "2i", 0.0267, 0.1235, 0.3572], ["H", "2i", 0.0858, 0.0262, 0.779], ["H", "2i", 0.1941, 0.8116, 0.4895], ["H", "2i", 0.221, 0.7812, 0.0929], ["H", "2i", 0.2624, 0.2338, 0.9004], ["H", "2i", 0.2989, 0.947, 0.6274], ["H", "2i", 0.3026, 0.7245, 0.9134], ["H", "2i", 0.3273, 0.5174, 0.4483], ["H", "2i", 0.3699, 0.1763, 0.5016], ["O", "2i", 0.0169, 0.6988, 0.8997], ["O", "2i", 0.4021, 0.3503, 0.2806], ["N", "2i", 0.0263, 0.2934, 0.7496], ["N", "2i", 0.1555, 0.3415, 0.2122], ["Cl", "2i", 0.4061, 0.8222, 0.2441]]}}, "values": {"formation_energy_eV_per_atom": -0.095, "energy_above_hull_meV_per_atom": 276, "cohesive_energy_eV_per_atom": 5.54, "band_gap_eV": 2.58, "gap_is_direct": true, "least_direct_gap_eV": 2.58, "density_g_per_cm3": 1.59, "volume_Å3_per_atom": 10.43, "magnetic_order": "none", "covalent_groups_of_non_metals_per_formula_unit": {"C17H9ClN2O2": 1}, "dimensions_of_bonding": 0, "is_polar": false, "nearest_neighbours_Å": {"C–H": 1.08, "C–O": 1.21, "C–N": 1.32, "C–C": 1.37, "C–Cl": 1.74}, "neighbours": {"C1 and C3": "2 C at 1.37 to 1.43 Å and 1 N at 1.36 to 1.41 Å", "C2, C6, C8, C9, C10, C13, C14 and C15": "1 H at 1.08 Å and 2 C at 1.37 to 1.41 Å (C–C–C 116 to 121°)", "C4": "1 H at 1.09 Å, 1 N at 1.32 Å and 1 C at 1.41 Å (N–C–C 124°)", "C5 and C12": "1 O at 1.21 Å, 1 N at 1.40 to 1.41 Å and 1 C at 1.48 Å", "C7, C11 and C16": "3 C at 1.38 to 1.48 Å", "C17": "2 C at 1.39 Å (123° apart) and 1 Cl at 1.74 Å", "H1, H2, H3, H4, H5, H6, H7, H8 and H9": "1 C at 1.08 to 1.09 Å", "O1 and O2": "1 C at 1.21 Å", "N1": "2 C at 1.32 and 1.36 Å (118° apart)", "N2": "3 C (1 at 1.40 and 2 at 1.41 Å)", "Cl": "1 C at 1.74 Å"}, "lowest_mixture_of_other_formulas": [{"formula": "C", "share_of_atoms": 0.532}, {"formula": "(NH4)2CO3·H2O", "space_group": "Pnma", "share_of_atoms": 0.274, "formation_energy_eV_per_atom": -0.855, "structure_is_from": "OQMD"}, {"formula": "NH4Cl", "space_group": "P-43m", "share_of_atoms": 0.194, "formation_energy_eV_per_atom": -0.706, "structure_is_from": "the Materials Project"}], "energy_above_that_mixture_meV_per_atom": 276}, "measured": ["Measured at an unlisted temperature: a = 7.894 Å, b = 8.068 Å, c = 12.629 Å, α = 74.63°, β = 78.65° and γ = 63.57° (Zhang et al., Zeitschrift für Kristallographie - New Crystal Structures, 2021; COD 8104553). The relaxed volume is 6.5% smaller. In the measured cell, the relaxed fractional coordinates put every atom but H within 0.18 Å of its measured place, and every H within 0.34 Å. A measured place of H is often rough, above all where it was found with X-rays, which hardly see H and put it too near the atom that it is bonded to."], "notes_on_the_results": {"notes": ["Its volume ends 7% smaller than in the measured structure from which it began. The calculation leaves out thermal and zero-point expansion.", "The strongest bonds, judged by their lengths, form separate C₁₇H₉O₂N₂Cl groups, and the shortest contact between those is H–O at 2.19 Å. Between atoms other than H it is C–C at 3.18 Å.", "Started from a learned potential's guess instead, DFT ends with 50 of the 62 atoms over 0.15 Å from the places that are given, by up to 0.48 Å for H, in a cell that is strained by up to 7%. That is 7 meV higher for all 62 atoms together, though on another k-mesh.", "No moments survive from a start with parallel spins.", "The band gap is direct, at the zone-boundary point k = (0, 0, 0.5). The conduction bands are as low at a point near k = (0.17, 0, 0.28), to within 0.01 eV. Here k is in the reciprocal axes of the conventional cell."]}, "run_times": {"relaxation_and_ground_state": ["The learned potential PET-MAD, first guess at the structure, which DFT may not use (62 atoms): 26 s on 4 vCPUs (Intel Xeon).", "r²SCAN+rVV10 single point, 2 runs (62 atoms, 18 k-points, spin-polarised): 31 to 34 s each on 16 vCPUs (Intel Xeon).", "r²SCAN+rVV10 relaxation, 7 runs (62 atoms): from 8 s (18 k-points, 2 steps) to 64 s (75 k-points, 2 steps) on 16 vCPUs, summing to 3.2 min.", "r²SCAN+rVV10 single point with band energies, 2 runs (62 atoms, 18 k-points): 15 s (bands at 38 k-points) and 25 s (bands at 96 k-points) on 16 vCPUs (AMD EPYC).", "Together these used 82 vCPU-minutes."]}}